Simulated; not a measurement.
{"formula": "BaRhIn3Sn", "space_group": "Pmma", "property": "orbital make-up of the electronic states", "method": {"name": "r²SCAN, with Löwdin's projections of the states", "program": "our DFT code", "known_error": "In our tests on 61 crystals, our DFT code and VASP agreed within 0.05 eV on a centre and 1 point on a share nine times in ten, but another choice of orbitals often changes a share by 10 to 60% of itself, and typically moves a centre by 0.1 eV, or by 0.3 for an early metal's d and 0.7 for a metal's p."}, "notes": ["Our DFT code projects the states on free atoms' orbitals, made orthogonal by Löwdin's method, and our own script averages over energy, so counts and shares are approximate.", "A shell's centre is the mean energy of the middle 80% of its filled states, over all its element's atoms, and its marks are the means around their 10% and 90% points. Its count includes its share of the bonds, so a formally empty shell has one too.", "Energies are from the Fermi level, and states are counted down to −12 eV, or −17 for Ba 5p, In 5s, In 5p, Sn 5s and Sn 5p. A shell may have gaps between its marks, so its centre is a mean and needn't be a level. Weight in a distant band can pull a mark far out, and the centre too.", "Densities of states are of both spins, and are converged to about 5%, except beside narrow peaks and in dips. Those at the Fermi level are averaged over about 0.1 eV, so beside a steep edge they take in its tail.", "The rest of the states lies in shells that aren't named, such as most elements' outer s, or in no orbital, as between the atoms. Most metals' empty p shells aren't projected on, so their neighbours' counts and shares take in part of that weight.", "The empty d shell of Ba is projected on for the shares, and not for the counts.", "The d shell of Ba is wide enough to take in part of the neighbours' states, so its weight at the Fermi level can be too high.", "These states are calculated without spin–orbit coupling, which would split Ba 5p, In 5p and Sn 5p."], "values": {"filled_shells": {"Ba 5p": {"electrons_per_atom": 5.9, "centre_eV": -14.11, "lower_mark_eV": -14.3, "upper_mark_eV": -13.7}, "Rh 4d": {"electrons_per_atom": 8.5, "centre_eV": -2.62, "lower_mark_eV": -4.2, "upper_mark_eV": -1.3}, "In 5s": {"electrons_per_atom": 1.3, "centre_eV": -5.51, "lower_mark_eV": -8.4, "upper_mark_eV": -2.0}, "In 5p": {"electrons_per_atom": 2.1, "centre_eV": -3.07, "lower_mark_eV": -8.2, "upper_mark_eV": -0.8}, "Sn 5s": {"electrons_per_atom": 1.4, "centre_eV": -7.38, "lower_mark_eV": -9.8, "upper_mark_eV": -3.1}, "Sn 5p": {"electrons_per_atom": 2.7, "centre_eV": -3.17, "lower_mark_eV": -7.3, "upper_mark_eV": -0.8}}, "states_at_the_fermi_level_per_eV_per_atom": 0.31, "mean_states_per_eV_per_atom_in_ranges_from_the_fermi_level": {"−1.5 to 0 eV": 0.49, "−0.3 to 0 eV": 0.31, "0 to 0.3 eV": 0.35, "0 to 1.5 eV": 0.47}, "shares_at_the_fermi_level_percent": {"In 5p": 29, "Rh 4d": 21, "In 5s": 17, "Ba 5d": 13, "Sn 5p": 13, "Sn 5s": 4, "the rest": 4}, "states_at_the_fermi_level_per_eV_per_atom_of_its_element": {"Ba 5d": 0.25, "Rh 4d": 0.39, "In 5s": 0.1, "In 5p": 0.18, "Sn 5s": 0.073, "Sn 5p": 0.24}}, "structure": {"cell": {"a": 8.753, "b": 4.44, "c": 8.043}, "sites": [["Ba", "2e", 0.25, 0, 0.3963], ["Rh", "2e", 0.25, 0, 0.8301], ["In", "2a", 0, 0, 0], ["In", "4j", 0.0725, 0.5, 0.708], ["Sn", "2f", 0.25, 0.5, 0.0574]], "relaxed_in": "r²SCAN", "starting_structure": "a calculated one, made by putting other elements into a structure from the Materials Project or the Crystallography Open Database and relaxing it with the learned potential PET-OMat"}, "ground_state": {"method": "r²SCAN", "program": "our DFT code", "energy_above_hull_meV_per_atom": 56, "magnetic_order": "none"}, "notes_on_the_results": {"notes": ["Within 1.5 eV of the Fermi level the density of states, per eV and atom and averaged over about 0.1 eV, is highest (0.76) at −1.05 eV. Within 1.5 eV of the Fermi level it is lowest (0.25) at −0.45 eV."]}, "run_times": {"this_property": ["Our DFT code, r²SCAN single point with density of states, 2 runs (12 atoms, 160 k-points, 960-point k-mesh for the density of states): 42 to 50 s each on 16 vCPUs (AMD EPYC).", "Of these, the runs added for the analysis of the shells (methods run: r²SCAN) used 11 vCPU-minutes.", "Of these, the runs added for the analysis of the Fermi level (methods run: r²SCAN) used 13 vCPU-minutes.", "A calculation may also rest on runs that weren't added for it."]}}